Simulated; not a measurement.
{"property": "binding of a point defect to a dislocation", "host": "Ge", "host_structure": "diamond-cubic", "dislocation": "90° Shockley partial", "burgers_vector": "1/6⟨112⟩, 2.32 Å long", "line": "⟨110⟩", "glide_plane": "{111}", "form": "glide set, with the double-period reconstruction", "defect": "Mn in place of Ge", "series": ["Substitutes for Ge, and its vacancy, at the 90° Shockley partial (double period) in Ge, by defect", "Mn in place of Ge at the dislocations of Ge, by dislocation", "Substitutional Mn at the 90° Shockley partial (double period) in diamond-cubic elements, by host"], "definition": "The defect's energy in the perfect crystal less that at its best place found at the core, each over the same cell without it, so that a positive value means attraction. The defect is defined by the atoms added and removed, and may take any shape. The main value has the Fermi level at the middle of each method's own gap, and on each side the charge that HSE06 makes stable there, among those found. The cores' own bands keep their filling.", "cell": "A periodic cell of 576 atoms, 16.1 Å long along the line, has two straight dislocations of opposite sign, joined by a ribbon of intrinsic stacking fault. Each lies 20 Å from the nearest other, and the cell was strained to cancel its mean stress, except along the line. One dislocation takes the defect.", "method": "Plane-wave PAW DFT in our DFT code, at 0 K, with no vibrations or spin–orbit coupling. Every run has a cutoff of 330 eV (the middle of its fade, and below the program's default for many elements), with our DFT code's larger frozen core for Ge, and Gaussian smearing of 0.01 eV. r²SCAN relaxed the structures, at its own lattice. The values in HSE06 and a dielectric-dependent r²SCAN hybrid (5.6% exact exchange, which is 1/ε∞ in r²SCAN) are single points on those. Each supercell's energy follows our DFT code's search for lower electronic states, magnetic ones included. The reference is a perfect supercell of 576 atoms with the same length along the line. Forces are under 0.02 eV/Å, at the k-point (¼, ¼, ¼). Charged cells have Kumagai and Oba's correction, with r²SCAN's static permittivity (a mean of 17.7), and the two cells are aligned by the potential at the atoms farthest from the cores. A charge counts only where our own test finds its carriers bound to the defect, and not spread through the cell or along a core. A carrier that only a hybrid's own relaxation would trap is missed.", "search": "At the core the learned potential PET-OMat made 79 relaxations, from unlike sites and from random leaps. At each charge of the main search another learned potential relaxed 59 starts. DFT relaxed 22 structures: the lowest of those and some sites picked for their strain or bonding, and at other charges its own lowest and some with a bond opened, and some for their likeness to the crystal's best. The perfect crystal was searched likewise, with 5 in DFT.", "known_errors": "This kind of calculation missed its small check against measurements. In Si, r²SCAN binds neutral O 44% and neutral B 90% more strongly than measured, and neutral Au 53% more weakly, though measurements average over sites. A weaker check of sites, mostly against images of nitride alloys, passed with 9 of 10: in eight cases in GaN, AlN and diamond (four from one experiment) r²SCAN puts the solute on the observed side of the core, as its size alone would, and in GaN it picks the dislocation that gathers more Al, but not the one that gathers more Mg. Binding energies in other hosts, and the charge levels, are unchecked. In 15 repeats, a cell with 1.8 times the atoms changed r²SCAN's binding by 0.025 eV (3%) on average, and by up to 0.08 eV (20%) for a charged dopant in GaAs. In 5, a longer line changed it by 0.016 eV (1%) on average. In 29 random cases, two searches from different seeds, one twice as wide and neither with exchanges of atoms, gave main values within 0.05 eV in 25. For a vacancy and an interstitial in SiC they differed by 0.6 and 0.7 eV (19 and 66%). In 6 cases the energy at some charge differed by over 0.1 eV, so the other charges and the levels are less sure. On 67 bindings in 14 semiconductors, r²SCAN in VASP differed by 0.024 eV (2%) on average, and at most by 0.18 eV (43%), for Cu in InP. That leaves out five in which VASP ended in another spin state, and those in which it gave no value. In 58 tests of r²SCAN, PBEsol and RPBE on small cells, these settings gave forces within 0.5% of those at 600 eV with the default cores.", "doubts": ["Some of these results are doubtful; see the notes after them."], "charge": {"at_the_core": -1, "in_the_perfect_crystal": -2}, "binding_energy_eV": {"r²SCAN": 1.1, "HSE06": 1.03, "dielectric-dependent r²SCAN hybrid": 1.07}, "agreement": "All find attraction. They span 0.07 eV, or 7% of their mean size.", "by_charge": {"+1": {"r²SCAN at the core": "leaves holes in a band", "r²SCAN in the perfect crystal": "4 Ge at 2.45–2.46 Å, 2.0 μB"}, "0": {"r²SCAN at the core": "4 Ge at 2.45–2.50 Å, 3.0 μB, and metastable, as freeing carriers to a band gains 0.18 eV", "r²SCAN in the perfect crystal": "4 Ge at 2.44–2.46 Å, 3.0 μB"}, "−1": {"r²SCAN at the core": "4 Ge at 2.42–2.49 Å, 4.0 μB", "r²SCAN in the perfect crystal": "4 Ge at 2.44–2.45 Å, 4.0 μB", "binding_eV": {"r²SCAN": 0.98, "HSE06": 1.09}}, "−2": {"r²SCAN at the core": "4 Ge at 2.49–2.53 Å, 5.0 μB, and metastable, as freeing carriers to a band gains 0.19 eV", "r²SCAN in the perfect crystal": "4 Ge at 2.44 Å, 5.0 μB"}}, "charge_levels": {"about": "Transitions between the charges that count, in eV above the perfect crystal's valence edge, so with no shallow, hydrogen-like ones. HSE06 has only the charges that r²SCAN makes stable, or nearly so, in or near its gap, at the core or in the crystal. The core's are given only within the window in which the clean core stays neutral, as judged by the clean array's bands and by opening a bond to trap two carriers.", "r²SCAN": {"crystal's_gap": 0.34, "in_the_perfect_crystal": {"0/−1": 0.13, "−1/−2": 0.29}, "window": [0.02, 0.24], "at_the_core": "none found", "binding_eV_with_the_Fermi_level_at_the_window's_ends": [0.87, 0.98]}, "HSE06": {"crystal's_gap": 0.77, "in_the_perfect_crystal": {"+1/0": 0.0, "0/−1": 0.16, "−1/−2": 0.33}, "window": [0.04, 0.61], "at_the_core": "none found", "binding_eV_with_the_Fermi_level_at_the_window's_ends": [0.96, 0.83]}}, "by_place": {"about": "r²SCAN's binding at each unlike place that it relaxed, with the charge 0 there and in the perfect crystal. It leaves out 4 where the defect didn't hold that charge or the other dislocation changed, which may be lower.", "columns": ["x from the core's middle (Å)", "y", "the clean site's volume (% over the crystal's)", "nearest atoms", "binding (eV)"], "rows": [[0.9, -0.6, 0.6, "4 Ge at 2.45–2.50 Å", 0.67], [-9.2, 9.4, 0.2, "4 Ge at 2.45–2.46 Å", 0.04, "between the dislocations"], [-2.3, -3.8, -5.8, "4 Ge at 2.40–2.43 Å", -0.05]]}, "structures_in_r²SCAN": {"about": "Of the main states. Atoms are given in Å from the guest, with z along the line, and at the core y normal to {111}. The crystal's nearest neighbours are 2.46 Å apart. A Löwdin charge depends on its basis, and suits only a comparison of the two places.", "clean_core": {"period_ang": 8.03, "in_8.03_ang_of_line": {"rings_of_3_4_5_or_7_atoms": {"5": 4, "7": 8}, "atoms_without_their_four_usual_neighbours": {}}, "shortest_and_longest_bonds_ang": {"Ge–Ge": [2.4, 2.58]}, "least_and_greatest_bond_angle_deg": [94, 134]}, "at_the_core": {"ang_from_the_core's_middle": 0.9, "side": "level with its middle", "clean_site's_Voronoi_volume_percent_over_the_crystal's": 2.6, "clean_site's_neighbours": {"Ge": 4}, "electron's_potential_energy_at_the_clean_site_over_the_far_atoms'_eV": 0.01, "nearest_atoms": "4 Ge at 2.42–2.49 Å", "ang_off_its_site": 0.11, "host_atoms_that_moved_over_0.3_bonds": 0, "Lowdin_charge_e": 0.98, "moment_added_to_the_cell_muB": 4.0, "guest's_Hirshfeld_moment_muB": 3.94, "charge_correction_eV": 0.04, "atoms": ["Mn 0.00 0.00 0.00", "Ge -1.06 -0.97 -1.95", "Ge -0.77 2.31 -0.43", "Ge 0.06 -0.94 2.30", "Ge 2.21 -1.02 -0.53", "Ge 1.63 3.16 -0.48", "Ge -3.44 -0.99 -0.75", "Ge 3.43 -0.09 1.39", "Ge -0.58 -3.29 1.68", "Ge 2.93 2.36 1.50", "Ge -1.95 3.22 1.55", "Ge 3.17 -0.12 -2.61", "Ge 2.31 -1.07 3.32", "Ge -0.69 -3.39 -2.37", "Ge -1.41 -0.07 4.00", "Ge 0.42 -4.23 -0.37", "Ge 2.68 -3.41 -0.48", "Ge -0.86 2.35 3.62"]}, "in_the_perfect_crystal": {"nearest_atoms": "4 Ge at 2.44 Å", "ang_off_its_site": 0.0, "host_atoms_that_moved_over_0.3_bonds": 0, "Lowdin_charge_e": 1.01, "moment_added_to_the_cell_muB": 5.0, "guest's_Hirshfeld_moment_muB": 4.19, "charge_correction_eV": 0.16, "atoms": ["Mn 0.00 0.00 0.00", "Ge 1.16 -0.82 -1.98", "Ge 1.16 -0.82 1.98", "Ge -2.30 -0.82 0.00", "Ge 0.00 2.44 0.00", "Ge 0.04 -0.03 4.00", "Ge 0.04 -0.02 -4.00", "Ge -1.14 3.30 1.98", "Ge -3.49 -0.03 1.98", "Ge -2.35 -3.26 0.00", "Ge -3.49 -0.02 -1.98", "Ge 2.29 3.30 0.00", "Ge -1.14 3.30 -1.98", "Ge 1.18 -3.26 -2.03", "Ge 3.47 -0.03 2.04", "Ge 1.18 -3.26 2.04", "Ge 3.47 -0.03 -2.04"]}}, "notes_on_the_results": {"doubts": ["Our DFT code warned of gap_may_close in HSE06 and the dielectric-dependent r²SCAN hybrid."]}, "run_times": ["r²SCAN relaxation of the host alone in the dipole's cell, with a search for lower electronic states, in our DFT code (576 atoms): 376 s on 32 vCPUs (AMD EPYC).", "a search of a defect's sites and shapes, with the learned potential PET-OMat, 2 runs (576 atoms): 288 to 355 s each on 16 vCPUs (AMD EPYC).", "r²SCAN relaxation of the defect in the dipole's cell, with a search for lower electronic states, in our DFT code, 22 runs (576 atoms): 50 to 94 s each on one H100.", "relaxations with a learned potential, and not DFT, 8 runs (576 atoms): 5 to 12 s each on one shared H100.", "HSE06 single point of the defect in the dipole's cell, with a search for lower electronic states, in our DFT code, 3 runs (576 atoms): 105 to 130 s each on one H100.", "HSE06 single point of the host alone in the dipole's cell, with a search for lower electronic states, in our DFT code (576 atoms): 48 s on one H200.", "r²SCAN relaxation of carriers that the clean core traps, in the dipole's cell, with a search for lower electronic states, in our DFT code, 2 runs (576 atoms): 417 to 443 s each on 32 vCPUs (AMD EPYC).", "dielectric-dependent r²SCAN hybrid single point of the defect in the dipole's cell, with a search for lower electronic states, in our DFT code (576 atoms): 183 s on one H100.", "dielectric-dependent r²SCAN hybrid single point of the host alone in the dipole's cell, with a search for lower electronic states, in our DFT code (576 atoms): 61 s on one H200.", "r²SCAN relaxation of the host alone in the perfect supercell, with a search for lower electronic states, in our DFT code (576 atoms): 359 s on 32 vCPUs (AMD EPYC).", "r²SCAN relaxation of the defect in the perfect supercell, with a search for lower electronic states, in our DFT code, 5 runs (576 atoms): 49 to 90 s each on one H100.", "HSE06 single point of the defect in the perfect supercell, with a search for lower electronic states, in our DFT code, 4 runs (576 atoms): 81 to 157 s each on one H100.", "HSE06 single point of the host alone in the perfect supercell, with a search for lower electronic states, in our DFT code (576 atoms): 46 s on one H200.", "dielectric-dependent r²SCAN hybrid single point of the defect in the perfect supercell, with a search for lower electronic states, in our DFT code (576 atoms): 177 s on one H100.", "dielectric-dependent r²SCAN hybrid single point of the host alone in the perfect supercell, with a search for lower electronic states, in our DFT code (576 atoms): 62 s on one H200."]}